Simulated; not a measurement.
{"formula": "ZrTiN", "space_group": "C2/m", "property": "plasma frequency and Fermi velocity", "method": {"name": "r²SCAN", "program": "The DFT code and BoltzTraP2 26.3.1", "known_error": "In our tests on 28 metals, its plasma frequencies missed the measured ones by 13% in the median and were mostly too high, most of all in the magnets Fe and FeSn, at 1.7 and 2.6 times the measured."}, "notes": ["BoltzTraP2 interpolated the bands from 1897 irreducible k-points. The sums over the Fermi surface are at 300 K, without spin–orbit coupling. The plasma frequency is Drude's, unscreened. All electrons are taken to have one mean free path λ, which isn't calculated. Correlations that make electrons heavier are left out.", "These are the figures of the magnetic order that is given, and can change much with that order."], "caution": "The crystal's structure or ground state is in some doubt; see the notes after the results.", "structure": {"cell": {"a": 11.296, "b": 3.152, "c": 5.405, "beta": 116.18}, "sites": [["Zr", "4i", 0.1202, 0, 0.303], ["Ti", "4i", 0.3601, 0, 0.1863], ["N", "4i", 0.2486, 0, 0.762]], "relaxed_in": "r²SCAN", "starting_structure": "a calculated one from the Alexandria database"}, "values": {"plasma_frequency_eV": 2.98, "rms_fermi_velocity_1e5_m_per_s": 2.73, "resistivity_times_mean_free_path_1e-16_ohm_m2": 16.5, "lowest_plasma_frequency_eV": 2.39, "highest_plasma_frequency_eV": 3.4, "resistivity_times_mean_free_path_along_best_axis_1e-16_ohm_m2": 12.9, "resistivity_times_mean_free_path_along_worst_axis_1e-16_ohm_m2": 26.6, "spin_polarisation_of_current_percent": 7}, "ground_state": {"method": "r²SCAN", "program": "dft", "energy_above_hull_meV_per_atom": 61, "magnetic_order": "ferromagnetic", "kind_of_order_is_decided_in_this_method": false}, "notes_on_the_results": {"notes": ["The plasma frequency is 3.40 eV along b, 3.08 at 4° from the normal to the bc plane and 2.39 at 4° from c, with a root mean square of 2.98.", "The resistivity times λ is 12.9 × 10⁻¹⁶ Ω m² along b, 15.1 at 6° from the normal to the bc plane and 26.6 at 6° from c, with a harmonic mean of 16.5.", "The mean plasma frequency is 2.18 eV for the majority spin and 2.04 eV for the minority spin, which add in squares. In these sums the two spins have 0.32 and 0.34 states per eV and atom, with root-mean-square velocities of 2.88 and 2.59 × 10⁵ m/s. With one relaxation time, the current's spin polarisation is 7%, in favour of the majority spin.", "The remaining notes are on the crystal's structure and ground state.", "The magnetic order is undecided, since the lowest states are too close to rank with confidence. DFT often gives a metal weak moments that the real one lacks, so this one's may not be real."]}, "run_times": {"this_property": ["r²SCAN single point with band energies, 6 runs (6 atoms, 1,125 k-points, spin-polarised): from 14 s (bands at 949 k-points) to 31 s (bands at 770 k-points) on 16 vCPUs (AMD EPYC), summing to 2.5 min.", "BoltzTraP2, band interpolation and Boltzmann transport, 3 runs (6 atoms): from 6 s (7 bands, 221 irreducible k-points) to 23 s (9 bands, 1,897 irreducible k-points) on 4 vCPUs (AMD EPYC), summing to 38 s.", "Together these used 42 vCPU-minutes."]}}